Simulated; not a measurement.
{"formula": "RbK3Tl4Cl8", "space_group": "R-3m", "property": "band gap", "method": {"name": "HSE06, without phonons or spin–orbit coupling, but for the values that name the coupling", "program": "dft", "known_error": "In our tests on ten halides of Tl or Pb, HSE06 without spin–orbit coupling missed the measured gap by 0.3 eV on average, either way."}, "notes": ["Whether the gap is direct is left open, since the calculated cell is nearly 4 copies of a smaller one, whose bands it folds together.", "The change that spin–orbit coupling makes to the gap is from HSE06 made self-consistent with it.", "In our tests on five halides of Tl or Pb, HSE06's gap with the coupling was 0.4 to 1.0 eV narrower than the measured one."], "values": {"band_gap_eV": 4.47, "gap_type": null, "least_direct_gap_eV": null, "band_gap_with_spin_orbit_eV": 4.29}, "structure": {"cell": {"a": 8.935, "c": 22.15}, "sites": [["Rb", "3a", 0, 0, 0], ["K", "9e", 0.5, 0, 0], ["Tl", "3b", 0, 0, 0.5], ["Tl", "9d", 0.5, 0, 0.5], ["Cl", "6c", 0, 0, 0.2534], ["Cl", "18h", 0.1636, 0.8364, 0.5853]], "relaxed_in": "r²SCAN+rVV10", "starting_structure": "a calculated one from the Alexandria database"}, "ground_state": {"method": "r²SCAN+rVV10", "program": "dft", "energy_above_hull_meV_per_atom": 24, "band_gap_eV": 3.86, "band_gap_with_spin_orbit_eV": 3.67, "magnetic_order": "none"}, "run_times": {"this_property": ["HSE06 single point with band energies (16 atoms, 16 k-points, bands at 2 k-points): 28 s on 16 vCPUs (Intel Xeon).", "HSE06 single point (16 atoms, 2×2×2 k-mesh): 9 s on 16 vCPUs (Intel Xeon).", "HSE06+SOC single point (16 atoms, 2×2×2 k-mesh): 56 s on 16 vCPUs (Intel Xeon).", "Together these used 25 vCPU-minutes."]}}